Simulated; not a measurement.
{"formula": "Sc4CoAu3", "space_group": "P4/mmm", "property": "electric field gradients and quadrupole couplings", "method": {"name": "r²SCAN", "program": "dft", "known_error": "These runs use the DFT code's usual PAW data, as the ground state did."}, "notes": ["The gradients are for atoms at rest. Vzz is the tensor's principal value of largest size. A coupling is the size of eQVzz/h, for the isotope's tabulated quadrupole moment Q (Stone, IAEA, INDC(NDS)-0833, 2021). A site's number counts its element's sites in the structure's order.", "Spin–orbit coupling is left out, which can move the gradients at and beside Au. In our tests it moved some heavy elements' by next to nothing, and Bi's in Bi₂Se₃ by over half.", "The gradients are those of the magnetic state, whose order, uneven filling of the orbitals or slight distortion can give a site a gradient or an asymmetry that the structure's symmetry forbids. Where it makes a site's atoms differ, the largest is given. An NQR line leaves out the hyperfine field of that order, which would split it.", "The remaining notes are on the crystal's structure and ground state.", "r²SCAN puts the magnetic metals Cr, Fe and Co too low in energy beside many of their compounds, so one that has been made can seem unstable, most of all where that element is among its competing phases.", "r²SCAN can give a metal moments that are too large, or that the real one lacks, and can choose the wrong order."], "caution": "Some of these results are doubtful; see the notes after them.", "structure": {"cell": {"a": 3.318, "c": 13.436}, "sites": [["Sc", "2g", 0, 0, 0.1124], ["Sc", "2g", 0, 0, 0.3705], ["Co", "1c", 0.5, 0.5, 0], ["Au", "1d", 0.5, 0.5, 0.5], ["Au", "2h", 0.5, 0.5, 0.2413]], "relaxed_in": "r²SCAN", "starting_structure": "a calculated one from the Alexandria database"}, "values": {"sites": {"Sc1": {"Vzz_1e21_V_per_m2": 0.46, "asymmetry": 0.0, "isotope": "45Sc", "quadrupole_coupling_size_MHz": 2.44, "highest_NQR_line_MHz": 0.522}, "Sc2": {"Vzz_1e21_V_per_m2": 0.09, "asymmetry": 0.0, "isotope": "45Sc", "quadrupole_coupling_size_MHz": 0.458, "highest_NQR_line_MHz": 0.098}, "Co": {"Vzz_1e21_V_per_m2": 1.53, "asymmetry": 0.0, "isotope": "59Co", "quadrupole_coupling_size_MHz": 15.5, "highest_NQR_line_MHz": 3.33}, "Au1": {"Vzz_1e21_V_per_m2": 0.99, "asymmetry": 0.0, "Vzz_axis": "along c", "isotope": "197Au", "quadrupole_coupling_size_MHz": 13.1, "highest_NQR_line_MHz": 6.54}, "Au2": {"Vzz_1e21_V_per_m2": -9.98, "asymmetry": 0.0, "Vzz_axis": "along c (towards a neighbouring Co)", "isotope": "197Au", "quadrupole_coupling_size_MHz": 132, "highest_NQR_line_MHz": 66.0}}}, "ground_state": {"method": "r²SCAN", "program": "dft", "energy_above_hull_meV_per_atom": 10, "magnetic_order": "ferromagnetic"}, "notes_on_the_results": {"notes": ["At Au1, a coarser mesh of k-points changes the gradient by 13%.", "By Löwdin's projections in the DFT code, Au1's d orbitals hold 9.60 electrons, and dxy + dx²−y² − (dxz + dyz)/2 − dz² is 0.00, with z along the axis of Vzz; Au2's d orbitals hold 9.60 electrons, and dxy + dx²−y² − (dxz + dyz)/2 − dz² is +0.02, with z along the axis of Vzz. These counts move charge from anions to cations, so they compare only between sites with like neighbours, and to about 0.03 electron. A positive imbalance makes Vzz more positive, but uneven p orbitals, which aren't counted, often outweigh it.", "The gradient at Au1 and Au2 is less sure than the known error says. Those of linear gold(I) were 11 to 38% too small, and those of square-planar gold(III) up to 1.9 mm/s off, most of all where the measured one is near zero.", "At Sc1, Sc2 and Co, a coarser mesh of k-points may change the gradient by up to a quarter, or by 0.04 × 10²¹ V/m² where it is small."]}, "run_times": {"this_property": ["r²SCAN single point with electric field gradients (8 atoms, 2,592 k-points, spin-polarised): 51 s on 16 vCPUs (Intel Xeon).", "r²SCAN single point with electric field gradients on a coarser k-mesh as a check (8 atoms, 1,350 k-points, spin-polarised): 2.4 min on 4 vCPUs (Intel Xeon).", "r²SCAN single point (8 atoms, 968 k-points, spin-polarised): 31 s on 16 vCPUs (AMD EPYC).", "Together these used 31 vCPU-minutes."]}}